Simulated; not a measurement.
{"formula": "CaRuO3", "space_group": "Pnma", "property": "magnetic ordering temperature, exchange couplings and magnons", "method": {"name": "r²SCAN linear response, with a classical Monte Carlo", "program": "The DFT code and UppASD 6.0.2"}, "notes": ["These values belong to the calculated collinear order, which may well not be the real one, and another order would have others.", "The spins are turned slightly, with all the electrons free to relax, and the energy is mapped on E = −Σ J e·e over pairs of unit vectors, so a positive J favours parallel spins.", "The Curie–Weiss temperature is much rougher than an ordering temperature, and can have the wrong sign where couplings compete.", "A coupling's neighbours are the number of such pairs that an atom of its first site has, on average.", "An element's sites are numbered as they come in the structure.", "The remaining notes are on the crystal's structure and ground state.", "Without a U, r²SCAN can turn an insulating oxide or halide with moments into a metal.", "r²SCAN can give a metal moments that are too large, or that the real one lacks, and can choose the wrong order."], "caution": "Some of these results are doubtful; see the notes after them.", "values": {"curie_temperature_K": 465, "mean_field_temperature_K": 654, "curie_weiss_temperature_K": 654, "model_keeps_the_order": true, "magnon_bandwidth_meV": 340, "spin_wave_stiffness_meV_Å2": 389, "exchange_stiffness_pJ_per_m": 5.5, "mean_spins_with_what_they_induce_μB": {"Ru": 2.0}, "chief_couplings": [{"pair": "Ru–Ru", "distance_Å": 3.83, "neighbours": 2, "J_meV": 24.7}, {"pair": "Ru–Ru", "distance_Å": 3.85, "neighbours": 4, "J_meV": 29.5}, {"pair": "Ru–Ru", "distance_Å": 5.43, "neighbours": 4, "J_meV": 0.8}, {"pair": "Ru–Ru", "distance_Å": 5.43, "neighbours": 4, "J_meV": 0.3}]}, "measured": ["Measurements find no magnetic order, down to millikelvin temperatures (quoted by Bradarić et al., arXiv:1712.04471, 2017).", "The measured Weiss temperature is −168.5 K, from a modified Curie–Weiss fit, on a polycrystal (Kaur and Mukherjee, arXiv:2208.01282, 2022).", "A measured Weiss temperature is the intercept of a fit, and depends on the range that is fitted and on the crystal field as well as on the exchange.", "Measured: Curie-Weiss temperature -125 K (perovskite, magnetic susceptibility).", "Measured: Curie-Weiss temperature -168.5 K (from a modified Curie–Weiss fit, on a polycrystal)."], "structure": {"cell": {"a": 5.548, "b": 7.655, "c": 5.338}, "sites": [["Ca", "4c", 0.0599, 0.25, 0.4836], ["Ru", "4a", 0, 0, 0], ["O", "4c", 0.4735, 0.25, 0.5963], ["O", "8d", 0.2024, 0.5482, 0.6976]], "relaxed_in": "r²SCAN", "starting_structure": "a measured one from the Crystallography Open Database"}, "ground_state": {"method": "r²SCAN", "program": "dft", "energy_above_hull_meV_per_atom": 0, "magnetic_order": "ferromagnetic"}, "notes_on_the_results": {"notes": ["An oxide or a halide without a gap is often a false metal, whose couplings can be far from the real crystal's.", "In this calculation it is a metal. The moments on O1 (0.18 μB) and O2 (0.19 μB) count as induced, and not as spins. Induced moments are by Hirshfeld's partitioning.", "All of one atom's couplings add up to: Ru +169 meV. The model fades them out between 12 and 24 Å, and each sum is of the faded ones, though the chief couplings are given whole.", "In the model this order is stable against every small turn, so no spiral, canting or other order lies lower.", "The magnons are from linear spin-wave theory without anisotropy. Their stiffness is the geometric mean of three principal values that run from 320 to 440 meV Å². The higher magnons would be broadened by the electrons' spin flips.", "The response is on a k-mesh of 567 points, with a smearing of 0.1 eV.", "A metal's distant couplings converge slowly. In our test on 142 metals of up to 16 atoms, by the force theorem, a k-mesh 1.5 times as fine, with the couplings faded out by 36 Å, changed the mean-field temperature by a median 1%. It changed those stiffnesses and magnon speeds that we would give as values by a median 3%, and one in ten by over 14%, and it reversed the order's stability against small turns in 9 of the metals.", "The remaining notes are on the crystal's structure and ground state.", "The ground state leaves out spin–orbit coupling, which is strong on Ru, and can change or remove the moments, and with them the order and any gap."]}, "run_times": {"this_property": ["r²SCAN single point (20 atoms, 72 k-points, spin-polarised, light settings): 32 s on 4 vCPUs (Intel Xeon).", "r²SCAN single point with exchange couplings (20 atoms, 567 k-points, spin-polarised): 9.4 min on 16 vCPUs (Intel Xeon).", "UppASD, classical Heisenberg Monte Carlo temperature scan with the model's ground state and spin waves (4 spins and 2,024 couplings per cell, supercells of some thousands of spins): 5.2 min on 2 vCPUs (AMD EPYC).", "Together these used 2.7 vCPU-hours."]}}